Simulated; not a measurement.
{"property": "adsorption energy beyond DFT", "adsorbate": "HCl", "adsorbate_name": "hydrogen chloride", "adsorbate_formula": "HCl", "surface": "bare anatase TiO₂(101)", "series": ["Adsorption of the hydrides of Si, P, S and Cl on bare anatase TiO₂(101), changing the element", "Adsorption of the hydrogen halides on bare anatase TiO₂(101), changing the halogen", "Adsorption of chlorinating gases on bare anatase TiO₂(101), changing the gas", "Adsorption of HCl on bare oxides, changing the oxide", "Adsorption of HCl on bare TiO₂ and SrTiO₃, changing the form and face"], "definition": "The energy of the slab with one adsorbate, less those of the relaxed clean slab and the free adsorbate, so that a negative one means binding. It has no zero-point, thermal or spin–orbit term.", "slab": "The slab was cut from the bulk crystal, with 4 corrugated layers, of which the lowest is held. Its back is bare and relaxed. Its cell has 96 O and 48 Ti, and one adsorbate on one side, which is 0.86 per nm².", "structures": "A value beyond DFT is from single points on r²SCAN+rVV10's lattice and structures, and not at its own minimum. The structure with the adsorbate is the lowest found in which it stays whole, from poses that learned potentials proposed. Its Cl is bonded to 1 Ti of the surface. It donates 1 hydrogen bond.", "methods": {"RPA": "Exact exchange and the RPA's correlation on PBEsol's orbitals, with PAW, cutoffs of 570 eV for the orbitals and 200 eV for the response, and the DFT code's own corrections for that cutoff and for the mesh. It takes the whole slab, without spin, in a cell 26 Å high, with the Γ point, and the free adsorbate in a box. rSE adds renormalised single excitations.", "the functionals": "Plane-wave PAW DFT, with a dipole correction and Gaussian smearing of 0.01 eV, extrapolated to none. r²SCAN+rVV10 relaxed the slabs at a cutoff of 570 eV with the Γ point. rev-vdW-DF2, RPBE-D3, HSE06-D3 and ωB97M-V are self-consistent single points on those structures, at 510 eV (570 for ωB97M-V). D3 is the dftd3 library's, with zero damping for RPBE and Becke–Johnson damping for HSE06. The free adsorbate is in a box, at Γ. The DFT code's cutoffs are the middle of a smooth edge, and its single points have its search for lower electronic states. The slab's runs have no spin, and that with the adsorbate was tested for a magnetic state."}, "known_errors": {"beyond DFT": "This sort of face and adsorbate is unchecked against measurements. Against 13 measured energies of small molecules on bare TiO₂, RPA+rSE erred by 0.23 eV (29%) on average, nearly all by binding too strongly, which missed our marks; RPA erred by 0.06 eV (8%) on average, which met our marks; r²SCAN+rVV10 erred by 0.14 eV (18%) in the same cases. rSE can overshoot in bonds to a metal with an empty d shell. In 76 adsorptions on covalent faces, mostly weak ones (with a median of 0.4 eV), correcting a cluster to CCSD(T) moved RPA+rSE by 0.03 eV (6%) on average, and the RPA alone lay 0.09 eV (17%) from the result. In tests of convergence alone, a finer mesh or a higher response cutoff moved the RPA by 0.01 eV (1%) on average.", "the functionals": "Against 25 measured energies of small molecules on bare MgO, TiO₂ and ZnO, r²SCAN+rVV10 passed our check. It missed them by 0.12 eV on average (20% of their mean), always binding too strongly, and changes between like cases by 0.08 eV (23%). The other methods' errors in the energies were 9% in rev-vdW-DF2, 17% in RPBE-D3, 24% in HSE06-D3 and 19% in ωB97M-V. None of those adsorbates had Cl, so this case counts as unchecked. In 76 adsorptions of molecules on silicon and, less often, its oxide and nitride, mostly weak ones, the mean differences from our values corrected to CCSD(T) were 8% (0.05 eV) for r²SCAN+rVV10, 10% for rev-vdW-DF2, 12% for ωB97M-V, 15% for RPBE-D3 and 17% for HSE06-D3. In 70 random cases, two searches that were at least as thorough as this one differed by over 0.05 eV in five (by up to 1.2 eV, or about 50%), and in a sixth only one of them found a minimum with the molecule whole. So a lower structure is missed in a few per cent or more. In 25 cases, 1.3 to 2 times the area moved the energy by 0.02 eV on average (1%), and 0.19 at most. In 27 cases on nine crystalline faces, a slab half as thick again moved it by 0.01 eV on average (1%) and 0.08 at most, but on rutile TiO₂(110) the thickness moved it by up to 0.3 eV (12%)."}, "adsorption_energy_eV": {"RPA+rSE": -0.65, "RPA": -0.4, "r²SCAN+rVV10": -0.59, "rev-vdW-DF2": -0.49, "RPBE-D3": -0.44, "HSE06-D3": -0.57, "ωB97M-V": -0.53}, "agreement": "All the methods agree on the sign.", "parts_of_RPA+rSE_eV": {"without_correlation": 0.21, "RPA_correlation": -0.61, "single_excitations": -0.25}, "structure": {"about": "In Å, from the slab's nearest atom, with z along the outward normal.", "cell_ang": [[11.325, 0.0, 0.0], [0.0, 10.247, 0.0], [0.0, 0.0, 30.0]], "adsorbate": ["Cl -1.59 2.06 1.70", "H -0.95 1.06 1.11"], "nearest_atoms_of_the_slab": ["O 0.00 0.00 0.00", "O -1.81 1.54 -1.46", "Ti 0.08 1.16 -1.48", "Ti -1.81 3.46 -0.77", "O 0.10 2.98 -0.72", "O -3.68 -0.04 -0.01", "O -3.71 2.97 -0.66", "O -1.80 5.09 0.05", "Ti 0.07 -1.63 -0.86", "Ti -3.69 1.13 -1.43", "O -1.81 -2.15 -0.64"]}, "run_times": ["the RPA on PBEsol's orbitals, in the DFT code, 2 runs (2 to 146 atoms): 21 to 70 s each on one H200.", "the RPA on PBEsol's orbitals, in the DFT code (144 atoms): 75 s on one H100."]}